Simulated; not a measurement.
{"formula": "GaF3", "space_group": "R-3c", "property": "the band gap in LAK, TASK, mTASK or HLE17, semilocal stand-ins for a hybrid", "method": {"name": "a meta-GGA made for gaps, starting from the crystal as relaxed in r²SCAN", "program": "VASP 6.6.1", "settings": {"functional": "LAK"}, "run_in": "LAK", "in_general": "Each meta-GGA is self-consistent on the ground state's structure and magnetic order, without spin–orbit coupling. In our tests against measured gaps, mean errors for s–p semiconductors and wide-gap insulators were: TASK +0.1 and −0.5 eV, mTASK +0.4 and +0.5, LAK −0.2 and −2.4, HLE17 −0.3 and −1.7, and r²SCAN −0.6 and −2.5. All were low for oxides with empty d shells, and TASK averaged −0.7 in oxides and fluorides. VASP gives the levels, and our own scripts find the band edges. Any check in GPAW calls Libxc through a wrapper of our own for LAK and HLE17, and makes some of its PAW files afresh."}, "values": {"band_gap_in_LAK_in_eV": 6.36, "excess_of_the_least_direct_gap_over_the_band_gap_in_LAK_in_eV": 0.02}, "structure": {"cell": {"a": 4.937, "c": 13.103}, "sites": [["Ga", "6b", 0, 0, 0], ["F", "18e", 0.3807, 0, 0.25]], "relaxed_in": "r²SCAN", "starting_structure": "a measured one from the Crystallography Open Database"}, "notes_on_the_results": {"notes": ["Band gap in LAK, by VASP, on the structure that r²SCAN gave: 6.36 eV, indirect, from a point near k = (0.11, 0.11, 0) to Γ. At their nearest, the two edges' k-points lie 0.28 Å⁻¹ apart. The least direct gap is 6.38 eV, at Γ. Here k is in the reciprocal axes of the conventional cell.", "Band gap in r²SCAN itself, by our DFT code in the ground state: 6.22 eV, indirect, from a point near k = (0.11, 0.11, 0) to Γ."]}, "run_times": {"this_calculation": ["VASP, LAK ground state and band-edge search (8 atoms, 100 k-points): 1.7 min on 16 vCPUs (AMD EPYC)."]}}